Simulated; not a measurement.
{"formula": "Ca2Ni4SnAs3", "space_group": "P-4m2", "property": "Bader charges", "method": {"name": "r²SCAN, with Bader's analysis of the density", "program": "our DFT code", "known_error": "In our tests on over 100 crystals, our DFT code's and VASP's mean charges of an element differed by 0.01 e in the median, and by about 0.3 e at most, in perchlorates, where our DFT code's match a calculation with all the electrons."}, "notes": ["Sites are numbered by element in the order of the structure's list, and are given only where an element's atoms differ by 0.05 e or more.", "A Bader charge is not an oxidation state: in a salt it's usually smaller, and in an alloy it also counts how the atoms share the space.", "Our own script averages the atoms' charges, and gives any maximum of the density on a bond between two like atoms of a non-metal or metalloid to those atoms.", "Electrons between the atoms, as in an electride, count as an atom's unless the density has a maximum there.", "The values leave out spin–orbit coupling."], "values": {"mean_charges_e": {"Ca": 1.41, "Ni": -0.22, "Sn": 0.22, "As": -0.71}, "charges_of_unlike_sites_e": {"Ni1": -0.06, "Ni2": -0.05, "Ni3": -0.39, "As1": -0.6, "As2": -0.77}, "mean_basin_volumes_Å3": {"Ca": 13.2, "Ni": 14.6, "Sn": 20.5, "As": 21.2}}, "structure": {"cell": {"a": 4.131, "c": 9.912}, "sites": [["Ca", "2g", 0, 0.5, 0.2349], ["Ni", "1a", 0, 0, 0], ["Ni", "1b", 0.5, 0.5, 0], ["Ni", "2g", 0, 0.5, 0.6402], ["Sn", "1c", 0.5, 0.5, 0.5], ["As", "1d", 0, 0, 0.5], ["As", "2g", 0, 0.5, 0.8751]], "relaxed_in": "r²SCAN", "starting_structure": "a calculated one from the Alexandria database"}, "ground_state": {"method": "r²SCAN", "program": "our DFT code", "energy_above_hull_meV_per_atom": 59, "magnetic_order": "none"}, "run_times": {"this_property": ["Our DFT code, r²SCAN single point with Bader charges (10 atoms, 576 k-points): 49 s on 4 vCPUs (AMD EPYC)."]}}